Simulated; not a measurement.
{"formula": "BaAu2SnS4", "space_group": "C222_1", "property": "point defect", "of": {"defect": "Sr on Au's site"}, "method": {"name": "r²SCAN+rVV10 supercell at one k-point, searched from several starting structures in PBEsol, corrected for its size, and set against HSE06's band edges", "program": "VASP 6.6.1, with our DFT code for the band edges and the permittivity, and pydefect 0.10.1 for the correction", "known_error": "Twenty donors' levels were 0.15 eV from measured ones on average, but the seven deeper than 0.1 eV were 0.4 off and the worst 1.4; formation energies were 0.5 eV off for Schottky and Frenkel pairs, nearly all in halides, and a like calculation of neutral oxygen vacancies was 0.8 eV off."}, "notes": ["Charges from +1 to −1 were calculated, in a supercell of 48 atoms whose images lie 11.0 Å apart. There, at one mean-value k-point, away from Γ, VASP relaxed ten defect structures with PBEsol, and then, with r²SCAN+rVV10, the best at each charge that the defect held. A relaxation stops, often at its first step in the second functional, once it is predicted to gain under 4 meV more in the first or 8 meV in the second, and that gain is counted. One that runs out of steps may have up to 50 meV left. The size correction (after Kumagai and Oba) uses a static permittivity of 9.9 to 13.0 by axis.", "Only the nearest neighbours are listed, so longer bonds may be left out."], "caution": "Some of these results are doubtful; see the notes after them.", "structure": {"cell": {"a": 6.709, "b": 10.991, "c": 10.955}, "sites": [["Ba", "4b", 0, 0.2201, 0.25], ["Au", "8c", 0.003, 0.0932, 0.5971], ["Sn", "4a", 0.499, 0, 0], ["S", "8c", 0.2152, 0.3222, 0.0055], ["S", "8c", 0.2137, 0.4885, 0.3202]], "relaxed_in": "r²SCAN+rVV10", "starting_structure": "a calculated one from the Open Quantum Materials Database"}, "values": {"stable_charges": null, "transition_levels": null, "formation_energy_with_fermi_level_at_valence_band_top_eV": null, "formation_energy_with_fermi_level_in_mid_gap_eV": null}, "ground_state": {"method": "r²SCAN+rVV10", "program": "our DFT code", "energy_above_hull_meV_per_atom": 0, "magnetic_order": "none"}, "notes_on_the_results": {"notes": ["The band edges are HSE06's, by our DFT code, 1.5 eV apart. Aligned by the mean electrostatic potential, HSE06's valence-band top lies 0.28 eV below r²SCAN+rVV10's, and its conduction-band bottom 0.22 eV above r²SCAN+rVV10's, whose gap is 0.98 eV with the supercell's settings. These values leave out spin–orbit coupling, which narrows the ground state's gap by 0.08 eV. Unless it is said below, a deep level stays put while those edges move, so its depth changes by that edge's shift.", "The defect's levels aren't settled, since at a charge of −1 the whole cell rearranged. Started from the same rearrangement, the perfect supercell gains nothing that matters in PBEsol, so the rearrangement is the defect's own, and reaches too far for this cell.", "The study goes on without counting those runs of the defect, so none of the numbers below is settled. That leaves no calculated state at a charge of −1, though one there may be stable. It may lie far lower, so any formation energy below may be far too high, and any charge beyond those that were calculated is a guess. As the Fermi level rises through the gap, the defect's charge goes from +1 to 0. (+1/0) lies 1.04 eV above the valence-band top and 0.44 eV below the conduction-band bottom: its electron traps itself on and around one Sn (one with 4 S neighbours). That comes from the closed shell's own orbital, counted from the band edge, which avoids the self-interaction that spreads such a carrier. This level moves with that edge, so HSE06's shift is no part of its depth. In our tests an electron that spreads this far over its neighbours came out up to 1 eV deeper than in HSE06, where that charge often wasn't stable.", "At a charge of +1, it has 4 S at 2.79 to 2.99 Å and 2 Au at 3.18 Å, where Au had 2 S at 2.33 Å and 2 Au at 2.95 to 3.35 Å, and lies 0.4 Å off the site. At a charge of 0 the defect has the trapped electron. 28% of its orbital is on one Sn, with 50% in all on four S nearby. The Sn's 4 bonds to S, of 2.42 to 2.47 Å, lengthen by between 0.11 and 0.21 Å.", "Formation energy, not settled: 1.90 eV with the Fermi level in mid-gap (1.16 eV at the valence-band top and 2.20 eV at the conduction-band bottom), under the conditions of growth that favour the defect most, with chemical potentials, counted from the elements at 0 K, of −4.71 eV for Sr and 0.00 eV for Au, in equilibrium with elemental Au, solid BaSnS₃ from the Materials Project and solid SrS from the Materials Project.", "At a charge of 0 the defect can capture a hole from the valence-band top, which frees 1.04 eV. Its luminescence isn't settled, since its levels aren't, so these numbers are only for information. The atoms then move, by 3.9 amu^½ Å in mass-weighted distance, and give 0.61 eV to phonons, so the emission peaks at 0.43 eV. Of that relaxation, 0.11 eV is the correction for the cell's size, mostly for the ions' polarisation beyond it. The motion and its forces are only those within the cell. By the forces that set off that motion, the phonons' mean energy is 29 meV, and so the Huang–Rhys factor is 21. That makes the band 0.31 eV wide at half its height in the cold, and 0.44 eV at 300 K. The two states' parabolas cross 0.08 eV up, which is the classical barrier to capture without light. Any error in HSE06's gap passes into these energies.", "At a charge of −1 at least one starting structure didn't settle, or rearranged the whole cell, and is left out.", "These further numbers aren't settled. A state at a charge of −1 isn't counted, since the whole cell rearranged. If it is counted, then by r²SCAN+rVV10's own states, at +1, 0 and −1, without the trapped one, (+1/−1) lies 0.51 eV below the conduction-band bottom.", "The remaining notes are on the crystal's structure and ground state.", "At its size, the gap in r²SCAN+rVV10 is typically 20 to 40% too narrow, by our tests, and can be under half the real one."]}, "run_times": {"this_property": ["Our DFT code, r²SCAN single point, 2 runs (16 atoms): 16 s (32 k-points) and 35 s (108 k-points) on 4 vCPUs (AMD EPYC).", "Our DFT code, r²SCAN single point with band energies (16 atoms, 32 k-points, bands at 54 k-points): 18 s on 16 vCPUs (AMD EPYC).", "Our DFT code, r²SCAN single point with band energies, 2 runs (16 atoms): 30 s (63 k-points, bands at 4 k-points) and 47 s (32 k-points, bands at 8 k-points) on 4 vCPUs.", "Our DFT code, HSE06 single point with band energies (16 atoms, 63 k-points, bands at 1 k-point): 1.9 min on 32 vCPUs (AMD EPYC).", "Our DFT code, r²SCAN DFPT Γ-point phonons, permittivity and Born charges with their ground state (16 atoms, 75 k-points, further k-points of its own for the field's response): 2.8 min on 16 vCPUs (AMD EPYC).", "pydefect, finite-size charge corrections, 14 runs: 2 to 4 s each on 4 vCPUs (Intel Xeon), summing to 38 s.", "Its runs, timed or not, include those on the perfect crystal, and any on an element, but not those behind its hull of competing phases."]}}